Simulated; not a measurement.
{"formula": "EuAuSb", "space_group": "P6_3/mmc", "property": "the elastic constants, and the bulk, shear and Young's moduli, in a hybrid", "method": {"name": "small strains in a hybrid, starting from the crystal as relaxed in HSEsol", "program": "dft", "run_in": "HSEsol", "by_quantity": ["bulk modulus: HSEsol, Hill's mean"], "in_general": "The crystal is strained slightly along each independent direction, in the hybrid that relaxed it and its own magnetic order. Each cell's atoms are relaxed on a coarse k-mesh, and r²SCAN's change of stress on a fine one corrects for that, except in a magnetic or correlated insulator, or where a strain nearly closes r²SCAN's gap. The moduli are Hill's means at 0 K. The DFT code relaxes the crystal and each strained cell's atoms, and gives the stresses. Our own scripts combine them and fit the constants.", "caveats": ["Those differ slightly, which adds to the error of any difference between the runs, and can by itself fail a check."]}, "structure": {"cell": {"a": 4.656, "c": 8.447}, "sites": [["Eu", "2a", 0, 0, 0], ["Au", "2c", "1/3", "2/3", 0.25], ["Sb", "2d", "1/3", "2/3", 0.75]], "relaxed_in": "HSEsol", "starting_structure": "a measured one from the Crystallography Open Database"}, "values": {"bulk_modulus_in_GPa": 58, "shear_modulus_in_GPa": 34, "Young's_modulus_in_GPa": 86}, "notes_on_the_results": {"notes": ["The DFT code strained the relaxed crystal in HSEsol. Its largest moment is 6.96 μB. Its stresses are corrected for a coarse k-mesh by runs of r²SCAN. r²SCAN has next to no gap there, so a second coarse mesh checks that correction.", "Elastic constants in GPa (atoms relaxed under strains of about 2%, x along a and y in the plane of a and b): C₁₁ = 148, C₁₂ = 63.3, C₁₃ = 28.2, C₃₃ = 59.9, C₄₄ = 29.2.", "A polycrystal, by Hill's mean: bulk modulus 58.4 GPa, shear modulus 34.4 GPa, Young's modulus 86.2 GPa, Poisson's ratio 0.25.", "With 144 k-points on the coarse mesh in place of 81, the bulk and shear moduli are 58.6 and 34.7 GPa, and single strains' stiffnesses move by up to 5%.", "Held at HSEsol's lattice and not its own, and with its atoms relaxed, r²SCAN gives a bulk modulus of 62.0 GPa and a shear modulus of 30.0 GPa."], "on_the_method": {"caveats": ["The DFT code strained the relaxed crystal in HSEsol. Its largest moment is 6.96 μB. Its stresses are corrected for a coarse k-mesh by runs of r²SCAN.", "With 144 k-points on the coarse mesh in place of 81, the bulk and shear moduli are 58.6 and 34.7 GPa, and single strains' stiffnesses move by up to 5%."]}}, "run_times": {"this_calculation": ["r²SCAN relaxation in a fixed cell for the elastic constants, 5 runs (6 atoms, 1,800 k-points, spin-polarised): from 50 s (1 step) to 13 min (5 steps) on 16 vCPUs, summing to 22 min.", "HSEsol relaxation in a fixed cell for the elastic constants, 5 runs (6 atoms, 81 k-points, spin-polarised): from 49 s (1 step) to 6.7 min (4 steps) on 16 vCPUs, summing to 14 min.", "r²SCAN single point for the elastic constants, 9 runs (6 atoms, spin-polarised): from 10 s (81 k-points) to 22 s (144 k-points) on 4 vCPUs (AMD EPYC), summing to 2.2 min.", "r²SCAN single point for the elastic constants, 5 runs (6 atoms, 1,800 k-points, spin-polarised): 24 to 89 s each on 16 vCPUs, summing to 4.8 min.", "HSEsol single point for the elastic constants, 4 runs (6 atoms, 144 k-points, spin-polarised): 63 s to 4.3 min each on 16 vCPUs, summing to 11 min.", "Together these used 14 vCPU-hours."]}}